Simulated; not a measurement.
{"material": "amorphous SiO₂/largely crystalline HfO₂ with an oxide layer of 75% Mg and 25% Zr", "family": "dipole layers between amorphous silica and largely crystalline hafnia", "design": {"dopant": "Zr", "codopant": "Mg", "share": 75}, "added_cations_1e14_per_cm2": {"Mg": 5.44, "Zr": 1.81}, "method": "Learned potentials made this structure. NEP89 quenched the two films, and PET-MAD relaxed them, and then, with every mass set to 25 u, melted the middle of the stack at 5000 K, held it at 3200 K for 4.5 ps, cooled it to 1400 K in 9 ps and then to 100 K, and relaxed it. r²SCAN at 500 eV (PAW, Γ point, dipole correction) then relaxed it for up to 12 steps, towards 0.12 eV/Å. Atoms tagged 0 stayed where the potentials put them, and those tagged 2 moved as one body. The undoped stacks' and crystalline oxides' values were calculated beforehand in the DFT code, with the same PAW files. A threshold shift is the vacuum step of a blank, which is the same stack with a layer of HfO₂, less this stack's.", "check_against_measurements": "This method missed its check: for six elements, differences between mean shifts were 0.32 V off, where 0.25 was allowed and predicting no change gives 0.44. That supports a large change's direction, and not its size. The other quantities are unchecked. No measured shift was compared for Zr.", "limits": "There is no silicon channel, gate metal or fixed charge, and the layer was put at the interface by hand. The potentials have no explicit long-range electrostatics. PET-MAD's energies favour large dipoles more than r²SCAN's do, so it probably exaggerates differences between layers. The slab's free faces can set its gap. The melt's height is fixed by an assumed volume for each oxide, which the added thickness mostly repeats.", "note": "This is one small glass. Its step scatters from glass to glass by 0.6 to 1.2 V, depending on the layer, so only the mean of many is a prediction. A state's shares are as the DFT code divides it among the atoms, and another division would give other shares.", "zero_of_the_shifts": "The blank only adds HfO₂ to HfO₂, which should shift nothing, yet its vacuum step lies 0.26 ± 0.05 V from that of the stack with no layer, for an unknown cause. So the zero of these shifts is unsure by about that much, and those from the blank were mostly more negative than the measured ones. This layer's mean shift is negative from the blank and positive from the stack with no layer, so the calculation doesn't show which way it moves a threshold.", "threshold_shift_of_all_cells_V": {"mean": -0.155, "standard_error": 0.074, "cells": 128, "mean_from_the_stack_with_no_layer": 0.11}, "r2SCAN": {"vacuum_step_hafnia_less_silica_eV": -2.172, "slab_gap_eV": 2.619, "highest_filled_state_shares": {"O": 0.95, "Si": 0.03, "Hf": 0.0, "Mg": 0.01, "Zr": 0.0}, "lowest_empty_state_shares": {"O": 0.49, "Si": 0.0, "Hf": 0.51, "Mg": 0.0, "Zr": 0.0}, "threshold_shift_V": 0.497, "largest_force_left_eV_per_angstrom": 0.037, "dopants": {"Mg": {"effective_coordination_number": 3.79, "oxygen_bond_angstrom": 2.023, "share_of_its_oxygens_on_Si": 0.55, "share_of_its_oxygens_on_Hf": 0.5}, "Zr": {"effective_coordination_number": 5.45, "oxygen_bond_angstrom": 2.067, "share_of_its_oxygens_on_Si": 0.33, "share_of_its_oxygens_on_Hf": 0.67}}, "Si_O_Si_bridges": 41, "oxygens_on_one_Si": 14, "O_O_bonds": 0}, "structure_from_the_learned_potentials": {"cell_angstrom": [10.5, 10.5, 28.0], "elements": "O O O Si O O O Si Si Si O O O O Si O O O O O O O O O O Si Si O O O Si Si O Si O O Si O O O Si Si Si O Si O O Si O O O O O O O O Si O Si O O Si Si O Si O Si Si O Si O O O Hf O O Hf O O Hf O O O Hf O O Hf Hf Hf O O Hf Hf O O O Hf Hf O O O O O O O Hf O Hf Hf Hf O O O O O O O Hf O O Hf O O Hf O Hf O O O Hf Hf O Hf O O O O O O O O Hf Hf O O Mg O Zr Mg Mg Zr O O O O O O Mg O O Mg Mg", "tags": "100111011010110110000010100110101110001000001010011100100010110000110111221221111112122221112211212222122111121212221111221121111111212112222121111111111111111111", "positions_angstrom": [[5.064, 2.567, 15.194], [8.244, 7.063, 5.117], [1.873, 1.411, 6.936], [1.496, 5.049, 11.046], [9.344, 4.83, 13.576], [2.241, 6.264, 10.149], [1.326, 9.439, 7.205], [6.834, 6.148, 10.695], [10.34, 2.984, 9.511], [7.905, 9.722, 8.412], [1.726, 2.943, 15.214], [9.821, 8.393, 6.395], [4.642, 3.686, 12.846], [2.347, 4.633, 12.356], [4.308, 3.884, 6.325], [0.571, 1.041, 13.334], [5.992, 2.82, 9.789], [9.495, 9.501, 8.742], [7.973, 9.884, 5.202], [5.726, 4.216, 5.602], [7.394, 2.097, 5.469], [3.8, 10.243, 7.43], [9.286, 2.964, 15.382], [7.485, 3.846, 7.518], [7.342, 5.885, 9.183], [7.238, 3.66, 5.906], [0.405, 1.994, 6.685], [1.127, 3.866, 9.967], [5.932, 5.014, 11.364], [1.698, 5.361, 7.672], [5.062, 0.068, 13.154], [2.68, 9.256, 8.053], [3.789, 4.131, 10.412], [9.922, 1.356, 12.214], [10.308, 1.853, 10.694], [7.784, 0.582, 7.532], [1.443, 4.853, 6.142], [3.001, 4.612, 5.631], [3.991, 6.512, 12.135], [8.394, 4.509, 5.127], [8.338, 4.94, 8.376], [3.43, 1.327, 7.326], [1.965, 6.646, 8.611], [0.536, 7.417, 8.668], [6.4, 9.009, 11.141], [4.382, 4.26, 7.929], [9.168, 4.09, 9.48], [0.031, 8.687, 7.798], [7.431, 8.528, 7.374], [3.553, 0.455, 13.63], [5.674, 9.657, 14.449], [2.334, 9.493, 9.628], [0.649, 3.451, 6.049], [0.347, 5.81, 5.338], [7.096, 9.768, 9.827], [4.195, 2.248, 6.238], [9.213, 5.822, 5.653], [9.158, 5.789, 7.28], [4.221, 4.959, 11.79], [9.852, 1.128, 5.805], [9.634, 10.287, 11.823], [8.601, 3.47, 14.041], [8.248, 0.815, 5.978], [3.086, 7.684, 7.992], [8.273, 8.459, 5.958], [10.147, 2.132, 8.081], [9.418, 6.073, 12.554], [4.58, 3.276, 9.254], [3.798, 1.894, 8.798], [5.372, 3.854, 14.292], [8.135, 6.256, 11.628], [6.039, 7.549, 10.552], [9.307, 1.093, 20.607], [5.384, 9.929, 21.308], [9.486, 7.52, 17.211], [4.11, 2.787, 22.506], [5.583, 6.25, 20.995], [3.491, 9.81, 18.651], [9.616, 7.93, 20.116], [0.556, 6.168, 17.117], [3.372, 0.768, 16.519], [7.08, 5.722, 17.634], [7.333, 8.878, 12.444], [3.003, 7.812, 22.252], [3.984, 7.832, 16.476], [1.215, 4.463, 20.812], [5.477, 2.717, 20.965], [7.937, 1.05, 22.144], [0.546, 6.459, 20.795], [1.487, 8.086, 17.155], [8.641, 2.334, 17.927], [0.043, 2.935, 17.014], [2.763, 4.466, 22.115], [3.564, 9.767, 22.7], [9.052, 3.962, 20.292], [7.338, 6.81, 19.985], [0.145, 2.661, 21.072], [2.164, 0.848, 18.306], [6.183, 8.198, 21.797], [7.032, 6.037, 22.493], [3.97, 4.37, 20.47], [6.498, 4.435, 20.588], [6.748, 9.398, 19.491], [8.897, 9.571, 22.106], [1.309, 8.408, 21.342], [7.384, 8.472, 14.394], [1.706, 6.414, 19.033], [7.398, 0.759, 18.601], [7.879, 4.124, 18.592], [8.158, 7.672, 21.667], [6.717, 6.729, 14.838], [9.306, 2.72, 22.625], [6.248, 2.701, 18.77], [1.632, 2.796, 22.678], [1.734, 6.221, 22.556], [1.287, 0.804, 21.137], [8.73, 9.875, 17.954], [7.756, 7.956, 18.322], [6.074, 0.604, 17.189], [3.356, 2.528, 18.515], [10.395, 9.9, 20.544], [4.037, 7.84, 20.594], [4.452, 6.37, 18.602], [3.223, 4.597, 18.543], [6.321, 0.107, 22.883], [5.532, 6.296, 16.442], [0.723, 9.908, 18.764], [9.507, 7.445, 13.429], [0.751, 0.905, 16.666], [3.154, 7.923, 18.459], [2.082, 1.059, 14.848], [1.591, 4.386, 17.392], [8.069, 4.363, 21.991], [4.591, 5.162, 14.885], [6.6, 0.988, 20.579], [6.488, 8.263, 16.853], [6.997, 3.814, 14.032], [6.831, 2.802, 22.474], [9.462, 6.096, 22.003], [3.987, 0.99, 20.63], [4.188, 6.078, 22.514], [10.357, 9.411, 16.796], [2.863, 1.186, 22.276], [0.729, 2.291, 18.965], [8.789, 2.372, 12.787], [5.026, 9.632, 16.401], [1.308, 9.465, 14.971], [4.852, 2.258, 17.118], [2.376, 4.642, 14.418], [6.203, 2.805, 11.669], [0.034, 9.208, 13.382], [9.098, 9.427, 15.103], [4.664, 4.342, 17.226], [1.428, 6.155, 15.319], [0.161, 5.807, 11.567], [6.042, 1.192, 12.663], [9.624, 4.738, 17.632], [3.219, 8.117, 11.335], [1.418, 8.715, 12.088], [4.923, 9.526, 11.763], [2.377, 7.854, 15.37], [0.638, 9.731, 10.538]]}, "structure_after_r2SCAN": {"cell_angstrom": [10.5, 10.5, 28.0], "elements": "O O O Si O O O Si Si Si O O O O Si O O O O O O O O O O Si Si O O O Si Si O Si O O Si O O O Si Si Si O Si O O Si O O O O O O O O Si O Si O O Si Si O Si O Si Si O Si O O O Hf O O Hf O O Hf O O O Hf O O Hf Hf Hf O O Hf Hf O O O Hf Hf O O O O O O O Hf O Hf Hf Hf O O O O O O O Hf O O Hf O O Hf O Hf O O O Hf Hf O Hf O O O O O O O O Hf Hf O O Mg O Zr Mg Mg Zr O O O O O O Mg O O Mg Mg", "tags": "100111011010110110000010100110101110001000001010011100100010110000110111221221111112122221112211212222122111121212221111221121111111212112222121111111111111111111", "positions_angstrom": [[5.106, 2.537, 15.009], [8.244, 7.063, 5.117], [1.873, 1.411, 6.936], [1.498, 5.052, 10.997], [9.388, 4.796, 13.469], [2.263, 6.27, 10.137], [1.326, 9.439, 7.205], [6.849, 6.171, 10.657], [10.338, 2.992, 9.488], [7.905, 9.722, 8.412], [1.692, 2.914, 15.059], [9.821, 8.393, 6.395], [4.653, 3.664, 12.734], [2.347, 4.603, 12.284], [4.308, 3.884, 6.325], [0.584, 1.009, 13.248], [6.016, 2.829, 9.745], [9.495, 9.501, 8.742], [7.973, 9.884, 5.202], [5.726, 4.216, 5.602], [7.394, 2.097, 5.469], [3.8, 10.243, 7.43], [9.312, 2.932, 15.262], [7.485, 3.846, 7.518], [7.34, 5.91, 9.147], [7.238, 3.66, 5.906], [0.405, 1.994, 6.685], [1.126, 3.879, 9.917], [5.942, 5.038, 11.316], [1.698, 5.361, 7.672], [5.121, 0.064, 13.074], [2.68, 9.256, 8.053], [3.799, 4.157, 10.354], [9.931, 1.322, 12.132], [10.334, 1.848, 10.646], [7.784, 0.582, 7.532], [1.443, 4.853, 6.142], [3.001, 4.612, 5.631], [3.984, 6.506, 12.119], [8.394, 4.509, 5.127], [8.338, 4.94, 8.376], [3.43, 1.327, 7.326], [1.965, 6.646, 8.611], [0.536, 7.417, 8.668], [6.439, 9.02, 11.128], [4.382, 4.26, 7.929], [9.156, 4.09, 9.487], [0.031, 8.687, 7.798], [7.431, 8.528, 7.374], [3.599, 0.477, 13.466], [5.693, 9.653, 14.37], [2.361, 9.488, 9.629], [0.649, 3.451, 6.049], [0.347, 5.81, 5.338], [7.112, 9.79, 9.823], [4.195, 2.248, 6.238], [9.213, 5.822, 5.653], [9.158, 5.789, 7.28], [4.248, 4.97, 11.717], [9.852, 1.128, 5.805], [9.646, 10.253, 11.744], [8.635, 3.444, 13.923], [8.248, 0.815, 5.978], [3.086, 7.684, 7.992], [8.273, 8.459, 5.958], [10.147, 2.132, 8.081], [9.437, 6.078, 12.497], [4.595, 3.27, 9.231], [3.798, 1.894, 8.798], [5.413, 3.848, 14.152], [8.156, 6.271, 11.573], [6.058, 7.57, 10.53], [9.506, 1.076, 20.368], [5.583, 9.912, 21.069], [9.691, 7.502, 17.026], [4.309, 2.77, 22.267], [5.782, 6.233, 20.756], [3.853, 9.792, 18.303], [9.815, 7.91, 19.887], [0.752, 6.149, 16.897], [3.51, 0.814, 16.326], [7.294, 5.75, 17.418], [7.382, 8.902, 12.422], [3.202, 7.796, 22.013], [4.171, 7.788, 16.259], [1.414, 4.446, 20.574], [5.676, 2.7, 20.726], [8.136, 1.033, 21.905], [0.745, 6.442, 20.556], [1.704, 8.038, 16.911], [8.858, 2.318, 17.751], [0.226, 2.913, 16.778], [2.962, 4.449, 21.876], [3.763, 9.75, 22.462], [9.253, 3.956, 20.058], [7.543, 6.783, 19.756], [0.344, 2.644, 20.833], [2.405, 0.842, 18.116], [6.381, 8.181, 21.558], [7.231, 6.02, 22.254], [4.168, 4.353, 20.231], [6.696, 4.418, 20.349], [6.927, 9.366, 19.252], [9.096, 9.554, 21.867], [1.508, 8.391, 21.104], [7.446, 8.486, 14.386], [1.901, 6.393, 18.817], [7.628, 0.755, 18.392], [8.081, 4.126, 18.361], [8.357, 7.655, 21.428], [6.825, 6.69, 14.635], [9.505, 2.703, 22.386], [6.478, 2.677, 18.569], [1.831, 2.779, 22.439], [1.932, 6.204, 22.317], [1.486, 0.787, 20.898], [9.041, 9.859, 17.922], [7.963, 7.935, 18.108], [6.316, 0.606, 16.968], [3.594, 2.522, 18.332], [10.593, 9.883, 20.305], [4.236, 7.823, 20.355], [4.634, 6.369, 18.364], [3.435, 4.579, 18.312], [6.52, 0.09, 22.644], [5.694, 6.273, 16.241], [1.1, 9.809, 18.6], [9.529, 7.428, 13.398], [0.916, 0.87, 16.532], [3.336, 7.927, 18.234], [2.15, 1.029, 14.685], [1.827, 4.391, 17.14], [8.268, 4.346, 21.752], [4.662, 5.156, 14.76], [6.799, 0.972, 20.34], [6.733, 8.305, 16.591], [7.034, 3.806, 13.896], [7.03, 2.785, 22.235], [9.661, 6.079, 21.764], [4.186, 0.974, 20.391], [4.387, 6.061, 22.275], [10.585, 9.375, 16.643], [3.061, 1.169, 22.037], [0.957, 2.28, 18.753], [8.794, 2.333, 12.692], [5.135, 9.636, 16.345], [1.438, 9.454, 14.819], [5.069, 2.23, 16.928], [2.394, 4.599, 14.261], [6.265, 2.785, 11.606], [0.054, 9.192, 13.303], [9.226, 9.441, 15.041], [4.941, 4.307, 17.066], [1.532, 6.163, 15.08], [0.175, 5.838, 11.5], [6.125, 1.169, 12.587], [9.831, 4.718, 17.424], [3.247, 8.123, 11.281], [1.445, 8.674, 12.039], [4.954, 9.515, 11.719], [2.576, 7.818, 15.092], [0.651, 9.686, 10.49]]}, "run_times": ["melt and quench of 2 cells with the learned potential PET-MAD, 64 runs (162 atoms): 2,016 to 4,498 s each on 4 vCPUs (AMD EPYC, Intel Xeon).", "r²SCAN relaxation, 128 runs (162 atoms): 100 to 1,011 s each on 16 vCPUs (AMD EPYC, Intel Xeon).", "HSE06 single point, 4 runs (162 atoms): 415 to 846 s each on 16 vCPUs (AMD EPYC, Intel Xeon)."]}